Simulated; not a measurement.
{"series": "A film of tetragonal (P4mm) PbZr₀.₅Ti₀.₅O₃ (001), 11 cation planes thick, at the polar bulk's lattice, between O-ended RuO₂(101) electrodes", "what_changes": "the film's endings", "about": "These values are gathered from the members' own records, and the series may have further members that aren't given here. A pair of members is compared in the methods that have both. The methods disagree on it if two put it in opposite orders, each by more than any stated margin, and it's otherwise too close to tell if one is within that margin. Signs are counted likewise. A percentage is null where the mean size is within the margin. Agreement between methods doesn't show that they're right.", "quantities": [{"quantity": "the electron barrier at the top electrode, with the polarisation pointing towards it, with HSE06's band edges, in eV", "methods_and_checks": ["Each is a shorted, periodic stack at 0 K, relaxed in r²SCAN+rVV10 in VASP from one domain, with interfaces that the learned potential PET-MAD proposed. The other methods are single points on that structure. The electrodes are strained onto the film, by amounts and in cells that can differ between members. An alloy is one ordered arrangement. A stack with an electrode of pure Fe, Co or Ni has collinear spin, and any other has no spin, even if it's magnetic. A barrier is the distance from the Fermi level to the film's band edge, extrapolated to its outermost cations along the straight line of the electrostatic potential at its middle's atoms, whose slope is the field. In a polar (001) fluorite that line is fitted with a tail from each face, which falls to 31% a plane, so its field is the one that the middle would have without the faces' distortions. The values with HSE06's edges are r²SCAN+rVV10's, moved by HSE06's shift of the edge in the film's bulk, so for one bulk their changes are r²SCAN+rVV10's own. These ideal interfaces miss our marks against measured ones, which are rough, oxidised and full of defects. Our 52 barriers with HSE06's edges are a mean of 0.6 eV (28%) off, counting three that we couldn't calculate as wholly wrong, and their changes between electrodes 0.47 eV (94%), with 71% of signs right. In GaN the Fermi level always came out too near the valence band, by up to 1.2 eV. In our own tests, HSE06 in the whole stack differed from its edges alone by a mean of 0.15 eV, and by up to 0.7 (25%). An electrode twice as thick moved two stacks' barriers by up to 0.07 eV (3%), and Quantum ESPRESSO matched VASP's PBEsol barriers to a mean of 0.01 eV (under 1%). Faces of nearly the same energy can have very different barriers, and the search can miss a lower one. Between HfO₂, Hf₀.₅Zr₀.₅O₂ and ZrO₂ on one electrode, beyond the usual shift between those films, 30% of the barriers differed by over 0.25 eV (14% of their mean), and the worst by 2.5 eV, which can reverse the change on switching. So such a difference may come from the face that was found, and not from the film or electrode."], "members": [{"member": "ending in (Zr,Ti)O₂", "note": "The film is reconstructed at both faces, which can move a barrier by several tenths of an eV. It has doubts on a distorted electrode and spin.", "HSE06's edges on r²SCAN+rVV10's line-up": 1.47}, {"member": "ending in PbO", "note": "The film is reconstructed at both faces, which can move a barrier by several tenths of an eV. ", "HSE06's edges on r²SCAN+rVV10's line-up": 1.35}]}, {"quantity": "the electron barrier at the top electrode, with the polarisation pointing towards it, in eV", "methods_and_checks": ["Each is a shorted, periodic stack at 0 K, relaxed in r²SCAN+rVV10 in VASP from one domain, with interfaces that the learned potential PET-MAD proposed. The other methods are single points on that structure. The electrodes are strained onto the film, by amounts and in cells that can differ between members. An alloy is one ordered arrangement. A stack with an electrode of pure Fe, Co or Ni has collinear spin, and any other has no spin, even if it's magnetic. A barrier is the distance from the Fermi level to the film's band edge, extrapolated to its outermost cations along the straight line of the electrostatic potential at its middle's atoms, whose slope is the field. In a polar (001) fluorite that line is fitted with a tail from each face, which falls to 31% a plane, so its field is the one that the middle would have without the faces' distortions. These ideal interfaces miss our marks against measured ones, which are rough, oxidised and full of defects. Our 52 barriers with HSE06's edges are a mean of 0.6 eV (28%) off, counting three that we couldn't calculate as wholly wrong, and their changes between electrodes 0.47 eV (94%), with 71% of signs right. In GaN the Fermi level always came out too near the valence band, by up to 1.2 eV. In our own tests, HSE06 in the whole stack differed from its edges alone by a mean of 0.15 eV, and by up to 0.7 (25%). An electrode twice as thick moved two stacks' barriers by up to 0.07 eV (3%), and Quantum ESPRESSO matched VASP's PBEsol barriers to a mean of 0.01 eV (under 1%). Faces of nearly the same energy can have very different barriers, and the search can miss a lower one. Between HfO₂, Hf₀.₅Zr₀.₅O₂ and ZrO₂ on one electrode, beyond the usual shift between those films, 30% of the barriers differed by over 0.25 eV (14% of their mean), and the worst by 2.5 eV, which can reverse the change on switching. So such a difference may come from the face that was found, and not from the film or electrode."], "members": [{"member": "ending in (Zr,Ti)O₂", "note": "The film is reconstructed at both faces, which can move a barrier by several tenths of an eV. It has doubts on a distorted electrode and spin.", "r²SCAN+rVV10": 1.17, "PBEsol": 0.89, "LDA": 0.84, "RPBE": 0.95, "TASK": 1.37}, {"member": "ending in PbO", "note": "The film is reconstructed at both faces, which can move a barrier by several tenths of an eV. ", "r²SCAN+rVV10": 1.04, "PBEsol": 0.83, "LDA": 0.79, "RPBE": 0.87, "TASK": 1.26}], "agreement": {"margin": 0.05, "all methods": {"on_each_member's_sign": {"agree": 2, "disagree": 0}, "on_each_pair's_order": {"agree": 0, "disagree": 0, "too_close_to_tell": 1}}, "PBEsol against r²SCAN+rVV10": {"on_each_member's_sign": {"agree": 2, "disagree": 0}, "on_each_pair's_order": {"agree": 1, "disagree": 0}, "mean_difference": -0.245, "mean_absolute_difference_as_percent_of_the_mean_size": 22.2, "mean_absolute_difference_in_changes_between_members_as_percent_of_their_mean_size": 53.8}, "LDA against r²SCAN+rVV10": {"on_each_member's_sign": {"agree": 2, "disagree": 0}, "on_each_pair's_order": {"agree": 0, "disagree": 0, "too_close_to_tell": 1}, "mean_difference": -0.29, "mean_absolute_difference_as_percent_of_the_mean_size": 26.2, "mean_absolute_difference_in_changes_between_members_as_percent_of_their_mean_size": 61.5}, "RPBE against r²SCAN+rVV10": {"on_each_member's_sign": {"agree": 2, "disagree": 0}, "on_each_pair's_order": {"agree": 1, "disagree": 0}, "mean_difference": -0.195, "mean_absolute_difference_as_percent_of_the_mean_size": 17.6, "mean_absolute_difference_in_changes_between_members_as_percent_of_their_mean_size": 38.5}, "TASK against r²SCAN+rVV10": {"on_each_member's_sign": {"agree": 2, "disagree": 0}, "on_each_pair's_order": {"agree": 1, "disagree": 0}, "mean_difference": 0.21, "mean_absolute_difference_as_percent_of_the_mean_size": 19.0, "mean_absolute_difference_in_changes_between_members_as_percent_of_their_mean_size": 15.4}}}, {"quantity": "the electron barrier at the top electrode, with the polarisation pointing away from it, with HSE06's band edges, in eV", "methods_and_checks": ["Each is a shorted, periodic stack at 0 K, relaxed in r²SCAN+rVV10 in VASP from one domain, with interfaces that the learned potential PET-MAD proposed. The other methods are single points on that structure. The electrodes are strained onto the film, by amounts and in cells that can differ between members. An alloy is one ordered arrangement. A stack with an electrode of pure Fe, Co or Ni has collinear spin, and any other has no spin, even if it's magnetic. A barrier is the distance from the Fermi level to the film's band edge, extrapolated to its outermost cations along the straight line of the electrostatic potential at its middle's atoms, whose slope is the field. In a polar (001) fluorite that line is fitted with a tail from each face, which falls to 31% a plane, so its field is the one that the middle would have without the faces' distortions. The values with HSE06's edges are r²SCAN+rVV10's, moved by HSE06's shift of the edge in the film's bulk, so for one bulk their changes are r²SCAN+rVV10's own. These ideal interfaces miss our marks against measured ones, which are rough, oxidised and full of defects. Our 52 barriers with HSE06's edges are a mean of 0.6 eV (28%) off, counting three that we couldn't calculate as wholly wrong, and their changes between electrodes 0.47 eV (94%), with 71% of signs right. In GaN the Fermi level always came out too near the valence band, by up to 1.2 eV. In our own tests, HSE06 in the whole stack differed from its edges alone by a mean of 0.15 eV, and by up to 0.7 (25%). An electrode twice as thick moved two stacks' barriers by up to 0.07 eV (3%), and Quantum ESPRESSO matched VASP's PBEsol barriers to a mean of 0.01 eV (under 1%). Faces of nearly the same energy can have very different barriers, and the search can miss a lower one. Between HfO₂, Hf₀.₅Zr₀.₅O₂ and ZrO₂ on one electrode, beyond the usual shift between those films, 30% of the barriers differed by over 0.25 eV (14% of their mean), and the worst by 2.5 eV, which can reverse the change on switching. So such a difference may come from the face that was found, and not from the film or electrode."], "members": [{"member": "ending in (Zr,Ti)O₂", "note": "The film is reconstructed at both faces, which can move a barrier by several tenths of an eV. It has doubts on a distorted electrode and spin.", "HSE06's edges on r²SCAN+rVV10's line-up": 2.65}, {"member": "ending in PbO", "note": "The film is reconstructed at both faces, which can move a barrier by several tenths of an eV. ", "HSE06's edges on r²SCAN+rVV10's line-up": 2.21}]}, {"quantity": "the electron barrier at the top electrode, with the polarisation pointing away from it, in eV", "methods_and_checks": ["Each is a shorted, periodic stack at 0 K, relaxed in r²SCAN+rVV10 in VASP from one domain, with interfaces that the learned potential PET-MAD proposed. The other methods are single points on that structure. The electrodes are strained onto the film, by amounts and in cells that can differ between members. An alloy is one ordered arrangement. A stack with an electrode of pure Fe, Co or Ni has collinear spin, and any other has no spin, even if it's magnetic. A barrier is the distance from the Fermi level to the film's band edge, extrapolated to its outermost cations along the straight line of the electrostatic potential at its middle's atoms, whose slope is the field. In a polar (001) fluorite that line is fitted with a tail from each face, which falls to 31% a plane, so its field is the one that the middle would have without the faces' distortions. These ideal interfaces miss our marks against measured ones, which are rough, oxidised and full of defects. Our 52 barriers with HSE06's edges are a mean of 0.6 eV (28%) off, counting three that we couldn't calculate as wholly wrong, and their changes between electrodes 0.47 eV (94%), with 71% of signs right. In GaN the Fermi level always came out too near the valence band, by up to 1.2 eV. In our own tests, HSE06 in the whole stack differed from its edges alone by a mean of 0.15 eV, and by up to 0.7 (25%). An electrode twice as thick moved two stacks' barriers by up to 0.07 eV (3%), and Quantum ESPRESSO matched VASP's PBEsol barriers to a mean of 0.01 eV (under 1%). Faces of nearly the same energy can have very different barriers, and the search can miss a lower one. Between HfO₂, Hf₀.₅Zr₀.₅O₂ and ZrO₂ on one electrode, beyond the usual shift between those films, 30% of the barriers differed by over 0.25 eV (14% of their mean), and the worst by 2.5 eV, which can reverse the change on switching. So such a difference may come from the face that was found, and not from the film or electrode."], "members": [{"member": "ending in (Zr,Ti)O₂", "note": "The film is reconstructed at both faces, which can move a barrier by several tenths of an eV. It has doubts on a distorted electrode and spin.", "r²SCAN+rVV10": 2.35, "PBEsol": 1.93, "LDA": 1.89, "RPBE": 2.03, "TASK": 2.74}, {"member": "ending in PbO", "note": "The film is reconstructed at both faces, which can move a barrier by several tenths of an eV. ", "r²SCAN+rVV10": 1.91, "PBEsol": 1.57, "LDA": 1.52, "RPBE": 1.64, "TASK": 2.32}], "agreement": {"margin": 0.05, "all methods": {"on_each_member's_sign": {"agree": 2, "disagree": 0}, "on_each_pair's_order": {"agree": 1, "disagree": 0}}, "PBEsol against r²SCAN+rVV10": {"on_each_member's_sign": {"agree": 2, "disagree": 0}, "on_each_pair's_order": {"agree": 1, "disagree": 0}, "mean_difference": -0.38, "mean_absolute_difference_as_percent_of_the_mean_size": 17.8, "mean_absolute_difference_in_changes_between_members_as_percent_of_their_mean_size": 18.2}, "LDA against r²SCAN+rVV10": {"on_each_member's_sign": {"agree": 2, "disagree": 0}, "on_each_pair's_order": {"agree": 1, "disagree": 0}, "mean_difference": -0.425, "mean_absolute_difference_as_percent_of_the_mean_size": 20.0, "mean_absolute_difference_in_changes_between_members_as_percent_of_their_mean_size": 15.9}, "RPBE against r²SCAN+rVV10": {"on_each_member's_sign": {"agree": 2, "disagree": 0}, "on_each_pair's_order": {"agree": 1, "disagree": 0}, "mean_difference": -0.295, "mean_absolute_difference_as_percent_of_the_mean_size": 13.8, "mean_absolute_difference_in_changes_between_members_as_percent_of_their_mean_size": 11.4}, "TASK against r²SCAN+rVV10": {"on_each_member's_sign": {"agree": 2, "disagree": 0}, "on_each_pair's_order": {"agree": 1, "disagree": 0}, "mean_difference": 0.4, "mean_absolute_difference_as_percent_of_the_mean_size": 18.8, "mean_absolute_difference_in_changes_between_members_as_percent_of_their_mean_size": 4.5}}}, {"quantity": "the upward polarisation in the film's middle, as a share of the bulk's at the same strain, after relaxing from the upward state", "methods_and_checks": ["Each is a shorted, periodic stack at 0 K, relaxed in r²SCAN+rVV10 in VASP from one domain, with interfaces that the learned potential PET-MAD proposed. The other methods are single points on that structure. The electrodes are strained onto the film, by amounts and in cells that can differ between members. An alloy is one ordered arrangement. A stack with an electrode of pure Fe, Co or Ni has collinear spin, and any other has no spin, even if it's magnetic. The barriers' changes on switching also miss our mark. Eight are a mean of 0.7 eV (130%) from measured ones, which is worse than guessing no change. SrRuO₃'s screening length on BaTiO₃ is 2.1 and 3.4 times two measured ones. An electrode twice as thick moved two stacks' changes by 0.05 eV (14 and 10%). Faces of nearly the same energy can have very different barriers, and the search can miss a lower one. Between HfO₂, Hf₀.₅Zr₀.₅O₂ and ZrO₂ on one electrode, beyond the usual shift between those films, 30% of the barriers differed by over 0.25 eV (14% of their mean), and the worst by 2.5 eV, which can reverse the change on switching. So such a difference may come from the face that was found, and not from the film or electrode."], "members": [{"member": "ending in (Zr,Ti)O₂", "note": "The film is reconstructed at both faces, which can move a barrier by several tenths of an eV. It has doubts on a distorted electrode and spin.", "r²SCAN+rVV10": 0.78}, {"member": "ending in PbO", "note": "The film is reconstructed at both faces, which can move a barrier by several tenths of an eV. ", "r²SCAN+rVV10": 0.88}]}, {"quantity": "the top electrode's electron barrier with the polarisation pointing away from it, less that with it pointing towards it, in eV", "methods_and_checks": ["Each is a shorted, periodic stack at 0 K, relaxed in r²SCAN+rVV10 in VASP from one domain, with interfaces that the learned potential PET-MAD proposed. The other methods are single points on that structure. The electrodes are strained onto the film, by amounts and in cells that can differ between members. An alloy is one ordered arrangement. A stack with an electrode of pure Fe, Co or Ni has collinear spin, and any other has no spin, even if it's magnetic. A barrier is the distance from the Fermi level to the film's band edge, extrapolated to its outermost cations along the straight line of the electrostatic potential at its middle's atoms, whose slope is the field. In a polar (001) fluorite that line is fitted with a tail from each face, which falls to 31% a plane, so its field is the one that the middle would have without the faces' distortions. A cubic electrode on a perovskite starts from one registry in both polarities, and otherwise each polarity has its own lowest interfaces. A change in their bonding can outweigh the imperfect screening, and reverse the sign. The barriers' changes on switching also miss our mark. Eight are a mean of 0.7 eV (130%) from measured ones, which is worse than guessing no change. SrRuO₃'s screening length on BaTiO₃ is 2.1 and 3.4 times two measured ones. An electrode twice as thick moved two stacks' changes by 0.05 eV (14 and 10%). Faces of nearly the same energy can have very different barriers, and the search can miss a lower one. Between HfO₂, Hf₀.₅Zr₀.₅O₂ and ZrO₂ on one electrode, beyond the usual shift between those films, 30% of the barriers differed by over 0.25 eV (14% of their mean), and the worst by 2.5 eV, which can reverse the change on switching. So such a difference may come from the face that was found, and not from the film or electrode."], "members": [{"member": "ending in (Zr,Ti)O₂", "note": "The film is reconstructed at both faces, which can move a barrier by several tenths of an eV. It has doubts on a distorted electrode and spin.", "r²SCAN+rVV10": 1.18, "PBEsol": 1.04, "LDA": 1.05, "RPBE": 1.09, "TASK": 1.38}, {"member": "ending in PbO", "note": "The film is reconstructed at both faces, which can move a barrier by several tenths of an eV. ", "r²SCAN+rVV10": 0.86, "PBEsol": 0.74, "LDA": 0.74, "RPBE": 0.78, "TASK": 1.06}], "agreement": {"margin": 0.05, "all methods": {"on_each_member's_sign": {"agree": 2, "disagree": 0}, "on_each_pair's_order": {"agree": 1, "disagree": 0}}, "PBEsol against r²SCAN+rVV10": {"on_each_member's_sign": {"agree": 2, "disagree": 0}, "on_each_pair's_order": {"agree": 1, "disagree": 0}, "mean_difference": -0.13, "mean_absolute_difference_as_percent_of_the_mean_size": 12.7, "mean_absolute_difference_in_changes_between_members_as_percent_of_their_mean_size": 6.2}, "LDA against r²SCAN+rVV10": {"on_each_member's_sign": {"agree": 2, "disagree": 0}, "on_each_pair's_order": {"agree": 1, "disagree": 0}, "mean_difference": -0.125, "mean_absolute_difference_as_percent_of_the_mean_size": 12.3, "mean_absolute_difference_in_changes_between_members_as_percent_of_their_mean_size": 3.1}, "RPBE against r²SCAN+rVV10": {"on_each_member's_sign": {"agree": 2, "disagree": 0}, "on_each_pair's_order": {"agree": 1, "disagree": 0}, "mean_difference": -0.085, "mean_absolute_difference_as_percent_of_the_mean_size": 8.3, "mean_absolute_difference_in_changes_between_members_as_percent_of_their_mean_size": 3.1}, "TASK against r²SCAN+rVV10": {"on_each_member's_sign": {"agree": 2, "disagree": 0}, "on_each_pair's_order": {"agree": 1, "disagree": 0}, "mean_difference": 0.2, "mean_absolute_difference_as_percent_of_the_mean_size": 19.6, "mean_absolute_difference_in_changes_between_members_as_percent_of_their_mean_size": 0.0}}}, {"quantity": "the top electrode's effective screening length, in Å", "methods_and_checks": ["Each is a shorted, periodic stack at 0 K, relaxed in r²SCAN+rVV10 in VASP from one domain, with interfaces that the learned potential PET-MAD proposed. The other methods are single points on that structure. The electrodes are strained onto the film, by amounts and in cells that can differ between members. An alloy is one ordered arrangement. A stack with an electrode of pure Fe, Co or Ni has collinear spin, and any other has no spin, even if it's magnetic. A barrier is the distance from the Fermi level to the film's band edge, extrapolated to its outermost cations along the straight line of the electrostatic potential at its middle's atoms, whose slope is the field. In a polar (001) fluorite that line is fitted with a tail from each face, which falls to 31% a plane, so its field is the one that the middle would have without the faces' distortions. The effective screening length is ε₀ times the barrier's change on switching, over the displacement field's. A cubic electrode on a perovskite starts from one registry in both polarities, and otherwise each polarity has its own lowest interfaces. A change in their bonding can outweigh the imperfect screening, and reverse the sign. The barriers' changes on switching also miss our mark. Eight are a mean of 0.7 eV (130%) from measured ones, which is worse than guessing no change. SrRuO₃'s screening length on BaTiO₃ is 2.1 and 3.4 times two measured ones. An electrode twice as thick moved two stacks' changes by 0.05 eV (14 and 10%). Faces of nearly the same energy can have very different barriers, and the search can miss a lower one. Between HfO₂, Hf₀.₅Zr₀.₅O₂ and ZrO₂ on one electrode, beyond the usual shift between those films, 30% of the barriers differed by over 0.25 eV (14% of their mean), and the worst by 2.5 eV, which can reverse the change on switching. So such a difference may come from the face that was found, and not from the film or electrode."], "members": [{"member": "ending in (Zr,Ti)O₂", "note": "The film is reconstructed at both faces, which can move a barrier by several tenths of an eV. It has doubts on a distorted electrode and spin.", "r²SCAN+rVV10": 0.083}, {"member": "ending in PbO", "note": "The film is reconstructed at both faces, which can move a barrier by several tenths of an eV. ", "r²SCAN+rVV10": 0.053}]}, {"quantity": "the field along the polarisation, in MV/cm", "methods_and_checks": ["Each is a shorted, periodic stack at 0 K, relaxed in r²SCAN+rVV10 in VASP from one domain, with interfaces that the learned potential PET-MAD proposed. The other methods are single points on that structure. The electrodes are strained onto the film, by amounts and in cells that can differ between members. An alloy is one ordered arrangement. A stack with an electrode of pure Fe, Co or Ni has collinear spin, and any other has no spin, even if it's magnetic. A barrier is the distance from the Fermi level to the film's band edge, extrapolated to its outermost cations along the straight line of the electrostatic potential at its middle's atoms, whose slope is the field. In a polar (001) fluorite that line is fitted with a tail from each face, which falls to 31% a plane, so its field is the one that the middle would have without the faces' distortions. A cubic electrode on a perovskite starts from one registry in both polarities, and otherwise each polarity has its own lowest interfaces. A change in their bonding can outweigh the imperfect screening, and reverse the sign. The barriers' changes on switching also miss our mark. Eight are a mean of 0.7 eV (130%) from measured ones, which is worse than guessing no change. SrRuO₃'s screening length on BaTiO₃ is 2.1 and 3.4 times two measured ones. An electrode twice as thick moved two stacks' changes by 0.05 eV (14 and 10%). Faces of nearly the same energy can have very different barriers, and the search can miss a lower one. Between HfO₂, Hf₀.₅Zr₀.₅O₂ and ZrO₂ on one electrode, beyond the usual shift between those films, 30% of the barriers differed by over 0.25 eV (14% of their mean), and the worst by 2.5 eV, which can reverse the change on switching. So such a difference may come from the face that was found, and not from the film or electrode."], "members": [{"member": "ending in (Zr,Ti)O₂", "note": "The film is reconstructed at both faces, which can move a barrier by several tenths of an eV. It has doubts on a distorted electrode and spin.", "r²SCAN+rVV10": -5.64, "PBEsol": -4.97, "LDA": -5.01, "RPBE": -5.2, "TASK": -6.58}, {"member": "ending in PbO", "note": "The film is reconstructed at both faces, which can move a barrier by several tenths of an eV. ", "r²SCAN+rVV10": -4.03, "PBEsol": -3.45, "LDA": -3.44, "RPBE": -3.63, "TASK": -4.95}], "agreement": {"margin": 0.3, "all methods": {"on_each_member's_sign": {"agree": 2, "disagree": 0}, "on_each_pair's_order": {"agree": 1, "disagree": 0}}, "PBEsol against r²SCAN+rVV10": {"on_each_member's_sign": {"agree": 2, "disagree": 0}, "on_each_pair's_order": {"agree": 1, "disagree": 0}, "mean_difference": 0.625, "mean_absolute_difference_as_percent_of_the_mean_size": 12.9, "mean_absolute_difference_in_changes_between_members_as_percent_of_their_mean_size": 5.6}, "LDA against r²SCAN+rVV10": {"on_each_member's_sign": {"agree": 2, "disagree": 0}, "on_each_pair's_order": {"agree": 1, "disagree": 0}, "mean_difference": 0.61, "mean_absolute_difference_as_percent_of_the_mean_size": 12.6, "mean_absolute_difference_in_changes_between_members_as_percent_of_their_mean_size": 2.5}, "RPBE against r²SCAN+rVV10": {"on_each_member's_sign": {"agree": 2, "disagree": 0}, "on_each_pair's_order": {"agree": 1, "disagree": 0}, "mean_difference": 0.42, "mean_absolute_difference_as_percent_of_the_mean_size": 8.7, "mean_absolute_difference_in_changes_between_members_as_percent_of_their_mean_size": 2.5}, "TASK against r²SCAN+rVV10": {"on_each_member's_sign": {"agree": 2, "disagree": 0}, "on_each_pair's_order": {"agree": 1, "disagree": 0}, "mean_difference": -0.93, "mean_absolute_difference_as_percent_of_the_mean_size": 19.2, "mean_absolute_difference_in_changes_between_members_as_percent_of_their_mean_size": 1.2}}}]}